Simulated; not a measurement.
{"formula": "K2PtH6", "space_group": "Fm-3m", "property": "spin–orbit splittings at the band edges", "method": {"name": "r²SCAN with spin–orbit coupling", "program": "dft", "known_error": "In our tests on 11 semiconductors with no atom heavier than tellurium, r²SCAN's split-off energies were typically 5% under the measured ones (in Carrier and Wei, arXiv:cond-mat/0403409), while its gaps are usually too narrow, and its spin splittings have had only one test against measurement (Sakano et al., arXiv:1205.3005)."}, "notes": ["The bands, and so the gap, were made self-consistent with spin–orbit coupling, with no atom moved.", "The crystal has an inversion, which with time reversal keeps every level twofold, so no band's spins are split.", "The remaining notes are on the crystal's structure and ground state.", "The gap in r²SCAN is typically 20 to 30% too narrow, by our tests.", "With spin–orbit coupling a gap in r²SCAN is usually too narrow, so it needn't be nearer the real one than the gap without."], "values": {"r²SCAN_gap_without_the_coupling_eV": 4.36, "r²SCAN_gap_with_the_coupling_eV": 4.19, "valence_top_at": "L", "conduction_bottom_at": "X", "valence_spin_splitting_meV": 0, "valence_spin_splitting_coefficient_α_eV_Å": 0, "conduction_spin_splitting_meV": 0, "conduction_spin_splitting_coefficient_α_eV_Å": 0}, "structure": {"cell": {"a": 8.114}, "sites": [["K", "8c", 0.25, 0.25, 0.25], ["Pt", "4a", 0, 0, 0], ["H", "24e", 0.2021, 0, 0]], "relaxed_in": "r²SCAN", "starting_structure": "a calculated one from the Materials Project"}, "ground_state": {"method": "r²SCAN", "program": "dft", "energy_above_hull_meV_per_atom": 0, "magnetic_order": "none"}, "notes_on_the_results": {"notes": ["Without the coupling, neither edge is a threefold level that lies clear of the other bands, so no split-off energy is given."]}, "run_times": {"this_property": ["r²SCAN+SOC single point with band energies (9 atoms, 4×4×4 k-mesh, with a search for the band edges over many further k-points): 4 s on 16 vCPUs (AMD EPYC)."]}}